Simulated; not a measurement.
{"material": "amorphous Sn₆₉In₂₃Al₈ oxide", "family": "amorphous oxide semiconductors", "design": {"base": "Sn", "second": "Al", "second_percent": 8, "third": "In", "third_percent": 23, "fourth": null, "fourth_percent": 0}, "nominal_atomic_percent": {"Al": 2.81, "In": 8.08, "O": 64.85, "Sn": 24.25}, "method": "The learned potential PET-MAD-S 1.6 cooled 6 melts of about 99 atoms (starting temperature 3500 to 4100 K) at 78 to 240 K/ps, with its pressure corrected to DFT's, to 45% of their starting temperature, and then to 300 K in a few ps. r²SCAN+rVV10 then relaxed each glass's atoms and volume at 0 K. Springs kept the hot anions from pairing. So fast a quench leaves more disorder than a real glass has, and the composition may really crystallise or unmix. VASP then calculated the cells in r²SCAN+rVV10 at one k-point, without spin. A cell counts as relaxed if no force is over 0.15 eV/Å. A learned potential proposes how the ions follow a strain or a field, and directions in which it slides are pinned. That can leave one cell's modulus a fifth too high. The moduli are Voigt's averages, an upper bound. Neighbours are counted within 1.32 times the cation's usual distance to its three nearest anions, and their means are over the cations. The mean bond length averages each kind of bond's median. The formation energy is from the elements' crystals and molecules, whose runs had their own cutoff and k-meshes, with no correction. The electrons' responses are plain r²SCAN's. ε∞ is from our DFT code, by perturbation theory on a 3×3×3 mesh, with the cells as VASP had relaxed them. The ions' part of κ is VASP's, with Born charges from a finite field at one k-point. The spectrum is VASP's, of independent electrons on a 3×3×3 mesh, with the empty bands raised by HSE06's shift. Tauc's line is fitted where α is 30,000 to 200,000 per cm, and no gap is given where it ends well below the cells' lowest transitions. The index is at 633 nm, from our DFT code's ε∞, with that spectrum's dispersion.", "check_against_measurements": {"summary": "Against measurements on dense films and bulk glasses of oxides and oxynitrides, this method's mean error, and its root-mean-square error in a change, were: density 1% low and 5% (45 cases); Young's modulus 18% low and 21% (29 cases); index 1% high and 3% (34 cases); dielectric constant κ 3% low and 37% (76 cases); Tauc gap 13% low and 23% (31 cases, and 1 with no value). Over amorphous materials of all sorts, they were 1% high and 2% for 50 bond lengths, and 1% high and 13% for 53 coordination numbers. No formation energy or thermal conductivity was compared. Those cases had ε∞ from VASP's finite field at one k-point, so the index and κ with our DFT code's ε∞ haven't been compared with measurements.", "properties": {"density": {"bar": "met", "least_change_taken_as_resolved": "12%"}, "Young's modulus": {"bar": "missed, with an error in a change of 21% (23% among films), against a bar of 11% and 64% for predicting no change", "least_change_taken_as_resolved": "26%"}, "refractive index": {"bar": "missed, with an error in a change of 4.1% among films, against a bar of 3.5% and 19% for predicting no change", "least_change_taken_as_resolved": "7%"}, "dielectric constant κ": {"bar": "missed, with an error in a change of 37% (45% among films), against a bar of 15% and 90% for predicting no change", "least_change_taken_as_resolved": "57%"}, "mean bond length": {"bar": "missed, with an error in a change of 2.7% among films, against a bar of 2% and 22% for predicting no change", "least_change_taken_as_resolved": "4%"}, "mean coordination number": {"bar": "missed, with an error in a change of 13% (15% among films), against a bar of 10% and 69% for predicting no change", "least_change_taken_as_resolved": "17%"}}}, "density_g_per_cm3": {"mean": 6.486, "standard_error": 0.036, "cells": 6}, "youngs_modulus_gpa": {"mean": 123.433, "standard_error": 6.764, "cells": 5}, "refractive_index": {"mean": 2.122, "standard_error": 0.007, "cells": 4}, "static_dielectric_constant": {"mean": 15.326, "standard_error": 0.719, "cells": 4}, "mean_coordination": {"mean": 5.721, "standard_error": 0.058, "cells": 6}, "mean_bond_length_angstrom": {"mean": 2.07, "standard_error": 0.003, "cells": 6}, "formation_energy_ev_per_atom": {"mean": -1.856, "standard_error": 0.015, "cells": 6}, "reuss_lower_bound_on_youngs_modulus_gpa": 109.106, "neighbours": {"Al": {"O": {"number": 4.812, "median_distance_angstrom": 1.834}}, "In": {"O": {"number": 5.833, "median_distance_angstrom": 2.161}}, "O": {"Al": {"number": 0.201, "median_distance_angstrom": 1.834}, "In": {"number": 0.729, "median_distance_angstrom": 2.161}, "Sn": {"number": 2.169, "median_distance_angstrom": 2.06}}, "Sn": {"O": {"number": 5.785, "median_distance_angstrom": 2.06}}}, "notes_on_the_results": {"remarks": ["2 of the 6 melts showed Bragg peaks at first, and ended amorphous only when cooled again, faster.", "Cell 5 gave no elastic constants. They came out unstable, which this method's noise can cause.", "HSE06's highest filled and lowest empty levels at Γ, which may be a defect's, lie 2.11, 2.27, 2.26, 2.19 eV apart in the cells. It puts the six levels on each side of the gap 1.11 eV further apart, on average, than r²SCAN does.", "No Tauc gap is given, since the fitted line ends below the cells' lowest transitions.", "The cells' own indices are 2.103, 2.132, 2.135, 2.119, and those cells' mean density is 6.445 g/cm³."]}, "run_times": ["r²SCAN response to a field in our DFT code, 4 runs (97 to 102 atoms): 27 to 30 s each on one H100."]}